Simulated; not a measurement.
{"formula": "EuNiO3", "space_group": "Pnma", "property": "relaxed structure and formation energy", "method": {"name": "r²SCAN+U (U = 2.4 eV on Ni)", "program": "dft", "known_error": "On oxides and halides with a U in our tests, it missed measured formation enthalpies by 0.03 eV per atom and volumes by 1% on average. Its competing phases and elements may have used any of our builds. Put on one zero, their energies agreed within 0.13 meV per atom in nine of ten, but about one magnetic run in fifty ended in another state."}, "notes": ["A learned potential took the relaxation's first steps, and DFT finished it. No distortion of lower symmetry was looked for, except any that an order of spins or orbitals brings, so the crystal may be unstable against one.", "The hull is built from a list of measured and predicted phases of these elements, in the same method. Most of those were relaxed by a learned potential and then loosely by DFT, which in a few left the potential's cell as it was.", "The energies of the metals with a U, and of O₂, F₂ and Cl₂, each have a shift that is fitted to measured formation enthalpies.", "The states at the Fermi level are averaged over about 0.1 eV.", "A label such as O1 counts that element's sites, in the structure's order.", "The formation energy is relative to distorted bcc Eu (antiferromagnetic in r²SCAN), Ni's fitted energy and O₂'s fitted energy.", "r²SCAN can make the volume of a compound of divalent Eu 5% too small. It also binds trivalent Eu too weakly, by about 0.6 eV for each Eu atom beyond its usual error, in our test against measurement.", "r²SCAN+U can choose the wrong magnetic order, or give one to a crystal that really has none."], "caution": "Some of these results are doubtful; see the notes after them.", "structure": {"cell": {"a": 5.372, "b": 7.586, "c": 5.332}, "sites": [["Eu", "4c", 0.0433, 0.25, 0.4946], ["Ni", "4a", 0, 0, 0], ["O", "4c", 0.4876, 0.25, 0.5744], ["O", "8d", 0.2001, 0.537, 0.7007]], "relaxed_in": "r²SCAN+U (U = 2.4 eV on Ni)", "before_relaxation": {"source": "a calculated one from the Materials Project", "space_group": "Pnma", "cell": {"a": 5.32, "b": 7.584, "c": 5.33}, "sites": [["Eu", "4c", 0.036, 0.25, 0.4955], ["Ni", "4a", 0, 0, 0], ["O", "4c", 0.4927, 0.25, 0.5654], ["O", "8d", 0.2054, 0.5327, 0.7059]]}}, "values": {"formation_energy_eV_per_atom": -2.151, "energy_above_hull_meV_per_atom": 0, "band_gap_eV": 0.0, "states_at_fermi_level_per_eV_per_atom": 0.18, "unenhanced_sommerfeld_coefficient_mJ_per_K2_per_mol_of_atoms": 0.42, "density_g_per_cm3": 7.91, "volume_Å3_per_atom": 10.87, "magnetic_order": "ferromagnetic", "kind_of_order_is_decided_in_this_method": true, "net_moment_μB_per_formula_unit": 7.0, "dimensions_of_bonding": 3, "is_polar": false, "nearest_neighbours_Å": {"Ni–O": 1.94, "Eu–O": 2.32}, "neighbours": {"Eu": "10 O (8 at 2.32 to 2.64 and 2 at 3.02 to 3.05 Å) [2 more O at 3.28 Å]", "Ni": "6 O (4 at 1.94 and 2 at 1.95 Å) [NiO₆ octahedron]", "O1": "2 Ni at 1.94 Å (156° apart) and 4 Eu (2 at 2.32 to 2.42 and 2 at 3.02 to 3.05 Å)", "O2": "2 Ni at 1.94 and 1.95 Å (152° apart) and 3 Eu (1 at 2.32, 1 at 2.58 and 1 at 2.64 Å)"}, "shortest_distances_of_other_pairs_Å": {"Eu–Ni": 3.1, "Eu–Eu": 3.74, "Ni–Ni": 3.78}, "lowest_mixture_of_other_formulas": [{"formula": "EuO2", "space_group": "C2/m", "share_of_atoms": 0.6, "formation_energy_eV_per_atom": -2.752, "structure_is_by_analogy": true}, {"formula": "NiO", "space_group": "Fm-3m", "share_of_atoms": 0.4, "formation_energy_eV_per_atom": -1.234, "structure_is_from": "the Materials Project"}], "energy_above_that_mixture_meV_per_atom": -7}, "notes_on_the_results": {"notes": ["Through its 10 O, Eu shares faces with 2 Eu and 4 Ni, edges with 4 Eu and 4 Ni, and corners with 8 Eu. Through its 6 O, Ni shares faces with 4 Eu, edges with 4 Eu, and corners with 6 Ni (Ni–O–Ni 152 to 156°).", "Learned potentials relaxed some other structures of this formula and put them higher, and DFT didn't calculate them, so one may still be lower. The nearest are in space groups Imma and R-3c, and are estimated to lie about 25 and 30 meV per atom higher.", "The relaxed crystal is itself among the listed phases, one from the Materials Project, and the Materials Project or the COD lists a sample in its space group.", "Its Eu has a moment of about 6 μB, which marks it as trivalent, or nearly so. The real trivalent ion has no moment in its ground state, since its orbital moment, which is left out here, cancels its spin. r²SCAN+U also puts its one empty majority-spin 4f level at or just above the Fermi level, which closes any real gap or makes it far too narrow.", "Occupations of the d shells' natural orbitals, out of 1 for each spin, with U = 2.4 eV on Ni: Ni, majority 1.00 × 2, 0.99, 0.85, 0.84 and minority 1.00, 0.99 × 2, 0.25 × 2.", "The electrons with a U may settle in several states, and this is the lowest that a search found in this cell.", "It has no gap, as the valence and conduction bands overlap, by at least 0.28 eV. r²SCAN puts europium's filled 4f states too high, which often closes a gap, and then makes its magnetic order unreliable. In that functional the crystal's electrons nearly fill whole bands, so the real one may well be a semiconductor."]}, "run_times": {"relaxation_and_ground_state": ["r²SCAN+U single point, 21 runs (20 atoms, spin-polarised): from 15 s (24 k-points, light settings) to 44 s (96 k-points, light settings) on 4 vCPUs, summing to 8.4 min.", "r²SCAN+U single point, 15 runs (spin-polarised): from 12 s (20 atoms, 96 k-points, light settings) to 63 s (20 atoms, 392 k-points) on 16 vCPUs (AMD EPYC), summing to 6.8 min.", "r²SCAN+U search for the lowest filling of the orbitals, 3 runs (20 atoms, 18 k-points, spin-polarised, light settings): 37 s to 1.7 min each on 4 vCPUs (AMD EPYC), summing to 4.0 min.", "r²SCAN+U relaxation, 3 runs (20 atoms, 200 k-points, spin-polarised): from 54 s (7 steps) to 2.3 min (11 steps) on 16 vCPUs (AMD EPYC), summing to 4.9 min.", "r²SCAN+U single point with band energies, 4 runs (20 atoms, 392 k-points, spin-polarised): from 33 s (bands at 72 k-points) to 72 s (bands at 68 k-points) on 16 vCPUs, summing to 3.2 min.", "Together these used 4.8 vCPU-hours."]}}